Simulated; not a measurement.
{"formula": "Ba2TaO3N", "space_group": "Cmcm", "property": "surface energy and band edges", "of": {"face": "(1 0 0)", "termination": "BaO, with TaON at 1.98 Å beneath it as cut"}, "method": {"name": "r²SCAN on a slab, with HSE06 for the band edges that are marked so", "program": "dft", "known_error": "In our tests on ten faces, ionisation energies were on average 0.4 eV off in HSE06 and 0.8 in r²SCAN, and up to 1.1 and 1.7 too low (MgO), and seven faces' affinities 0.3 and 0.4 eV off on average, and up to 0.9 and 1.2; the surface energy is untested."}, "notes": ["The cut breaks 11.7 Ba–O (2.74 Å) bonds per nm², for the two new faces together.", "The slab is bare and stoichiometric. A learned potential (PET-OMat) chose its cut and starting positions, from which r²SCAN relaxed it, with its middle held. A reconstruction may have been missed.", "The values leave out spin–orbit coupling.", "The remaining notes are on the crystal's structure and ground state.", "The gap in r²SCAN is typically 20 to 30% too narrow, by our tests."], "values": {"surface_energy_J_per_m2": 0.45, "ionisation_energy_eV": 2.29, "electron_affinity_eV": 0.9, "ionisation_energy_hse06_eV": 2.68, "electron_affinity_hse06_eV": 0.71, "gap_at_face_eV": 1.39, "tensile_surface_stress_averaged_over_directions_N_per_m": 1.0, "outer_atoms_move_out_from_slab_middle_A": {"Ba": -0.02, "O": -0.03}}, "structure": {"cell": {"a": 13.396, "b": 5.854, "c": 5.817}, "sites": [["Ba", "8g", 0.1454, 0.2383, 0.25], ["Ta", "4c", 0, 0.7306, 0.25], ["O", "4a", 0, 0, 0], ["O", "8g", 0.1504, 0.7615, 0.25], ["N", "4b", 0, 0.5, 0]], "relaxed_in": "r²SCAN", "starting_structure": "a calculated one from the Open Quantum Materials Database", "slab": {"atoms": 42, "thickness_A": 20.1, "surface_cell": {"a": 5.82, "b": 5.85, "gamma": 90.0}}}, "ground_state": {"method": "r²SCAN", "program": "dft", "energy_above_hull_meV_per_atom": 0, "magnetic_order": "none"}, "run_times": {"this_property": ["The learned potential PET-OMat, first guess at the structure, which DFT may not use (14 atoms): 10 s on 4 vCPUs (AMD EPYC).", "The learned potential PET-OMat, screening and relaxations of candidate slabs, 2 runs (at most 128 atoms): 45 s (1 face) and 4.7 min (13 faces) on 16 vCPUs (Intel Xeon).", "r²SCAN relaxation in a fixed cell, 4 runs (cell with vacuum): from 9 s (42 atoms, 9 k-points, 3 steps) to 2.2 min (112 atoms, 4 k-points, 8 steps) on 16 vCPUs, summing to 4.0 min.", "r²SCAN single point, 4 runs: from 11 s (14 atoms, 4×4×4 k-mesh) to 36 s (28 atoms, 16 k-points, cell with vacuum) on 4 vCPUs (Intel Xeon), summing to 78 s.", "r²SCAN single point, 4 runs (cell with vacuum): from 16 s (70 atoms, 2 k-points) to 75 s (112 atoms, 6 k-points) on 16 vCPUs, summing to 2.6 min.", "r²SCAN single point with band energies, 2 runs (cell with vacuum): 44 s (42 atoms, 16 k-points, bands at 28 k-points) and 2.5 min (112 atoms, 6 k-points, bands at 14 k-points) on 16 vCPUs (Intel Xeon).", "r²SCAN single point with band energies, 2 runs (14 atoms, bands at 1 k-point): 10 s (36 k-points) and 15 s (90 k-points) on 4 vCPUs (Intel Xeon).", "HSE06 single point with band energies (14 atoms, 90 k-points, bands at 2 k-points): 25 s on 16 vCPUs (AMD EPYC).", "HSE06 single point, 2 runs (cell with vacuum): 27 s (28 atoms, 9 k-points) and 2.4 min (70 atoms, 2 k-points) on 16 vCPUs (Intel Xeon).", "Together these used 5.1 vCPU-hours.", "These runs were for 2 cuts of its faces together."]}}